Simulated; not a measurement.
{"formula": "C8H16N2O6S", "space_group": "C2/c", "property": "Bader charges", "method": {"name": "r²SCAN+rVV10, with Bader's analysis of the density", "program": "our DFT code", "known_error": "In our tests on over 100 crystals, our DFT code's and VASP's mean charges of an element differed by 0.01 e in the median, and by about 0.3 e at most, in perchlorates, where our DFT code's match a calculation with all the electrons."}, "notes": ["Sites are numbered by element in the order of the structure's list, and are given only where an element's atoms differ by 0.05 e or more.", "A Bader charge is not an oxidation state: in a salt it's usually smaller, and in an alloy it also counts how the atoms share the space.", "Our own script averages the atoms' charges, and gives any maximum of the density on a bond between two like atoms of a non-metal or metalloid to those atoms.", "The remaining notes are on the crystal's structure and ground state.", "In a crystal of molecules, the gap in r²SCAN+rVV10 was typically 35 to 45% narrower than by G₀W₀ in our tests."], "structure": {"cell": {"a": 11.13, "b": 11.698, "c": 10.062, "beta": 121.01}, "sites": [["C", "8f", 0.0428, 0.0013, 0.3313], ["C", "8f", 0.0422, 0.4827, 0.9635], ["C", "8f", 0.0741, 0.11, 0.3929], ["C", "8f", 0.1518, 0.146, 0.5575], ["H", "8f", 0.0266, 0.4729, 0.6615], ["H", "8f", 0.0368, 0.3105, 0.0055], ["H", "8f", 0.0777, 0.0753, 0.9018], ["H", "8f", 0.122, 0.4535, 0.4856], ["H", "8f", 0.1676, 0.3477, 0.9753], ["H", "8f", 0.1797, 0.3795, 0.1485], ["H", "8f", 0.2114, 0.3072, 0.7654], ["H", "8f", 0.2357, 0.0748, 0.1459], ["O", "8f", 0.1331, 0.2478, 0.5858], ["O", "8f", 0.231, 0.0747, 0.6591], ["O", "8f", 0.2487, 0.3445, 0.8673], ["N", "8f", 0.1122, 0.3721, 0.0285], ["S", "4e", 0, 0.2119, 0.25]], "relaxed_in": "r²SCAN+rVV10", "starting_structure": "a measured one from the Crystallography Open Database"}, "values": {"mean_charges_e": {"C": 0.46, "H": 0.38, "O": -1.28, "N": -1.19, "S": 0.31}, "charges_of_unlike_sites_e": {"C1": 0.0, "C2": 0.31, "C3": -0.24, "C4": 1.76, "H1": 0.06, "H2": 0.51, "H3": 0.1, "H4": 0.08, "H5": 0.52, "H6": 0.52, "H7": 0.64, "H8": 0.63}, "mean_basin_volumes_Å3": {"C": 8.6, "H": 3.5, "O": 17.0, "N": 12.8, "S": 23.2}}, "ground_state": {"method": "r²SCAN+rVV10", "program": "our DFT code", "energy_above_hull_meV_per_atom": 104, "magnetic_order": "none"}, "run_times": {"this_property": ["Our DFT code, r²SCAN+rVV10 single point with Bader charges (66 atoms, 75 k-points): 42 s on 16 vCPUs (Intel Xeon)."]}}